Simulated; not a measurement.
{"formula": "Rb4La3PuSe8", "space_group": "R-3m", "property": "magnetic ground state among collinear orders", "method": {"name": "r²SCAN+rVV10", "program": "dft", "known_error": "On compounds of Ce, Yb and the actinides in our tests, it told rightly whether a magnet has a net moment or is an antiferromagnet in 29 of 41, and gave moments to 30 of 43 that have no magnetic order."}, "notes": ["The moments are spins alone, and a site's is that within a sphere whose radius is about 0.4 of its atom's shortest bond.", "The values with spin–orbit coupling rest on a further run, with no atom moved and the spins started along c. All the others leave it out. A small change in an actinide's spin doesn't show that the coupling matters little.", "A partly filled 5f shell has several states in r²SCAN, and a calculation can end in one that is up to 0.1 eV per atom above the lowest, with another gap and another ranking of the magnetic orders.", "The moments on plutonium are the spins alone, without the orbital moment, which opposes the spin and is usually as large or larger. The real moments on plutonium, and their order, may be quite different, or they may vanish. With five 5f electrons plutonium's real moment is about 1 μB at most, and with six it is zero, so a larger spin here doesn't mean a larger real moment.", "r²SCAN puts the filled 5f levels of plutonium too high and the empty ones too low, so the real gap may be much wider than r²SCAN's.", "With spin–orbit coupling a gap in r²SCAN+rVV10 is usually too narrow, so it needn't be nearer the real one than the gap without."], "caution": "Some of these results are doubtful; see the notes after them.", "values": {"magnetic_order": "ferromagnetic", "kind_of_order_is_decided_in_this_method": false, "net_moment_μB_per_formula_unit": 5.0, "magnetisation_T": 0.11, "site_moments_μB": {"Pu": 4.85}, "with_spin_orbit": {"sizes_of_spin_moments_μB": {"Pu": 4.67}, "net_spin_moment_μB_per_formula_unit": 4.85}, "without_it_on_the_same_k_points": {"sizes_of_spin_moments_μB": {"Pu": 4.85}, "net_spin_moment_μB_per_formula_unit": 5.0}, "list_of_orders_from_another_structure_or_filling": [{"order": "spins opposed in 2/3 of the Pu–Pu pairs at 8.82 Å and 2/3 at 9.38 Å", "energy_meV_per_magnetic_atom": -1.5}, {"order": "spins opposed in none of the Pu–Pu pairs at 8.82 Å and all at 9.38 Å", "energy_meV_per_magnetic_atom": -0.4}, {"order": "parallel spins", "energy_meV_per_magnetic_atom": 0}, {"order": "spins opposed in 2/3 of the Pu–Pu pairs at 8.82 Å and 1/3 at 9.38 Å", "energy_meV_per_magnetic_atom": 1.2}]}, "structure": {"cell": {"a": 8.824, "c": 23.618}, "sites": [["Rb", "3a", 0, 0, 0], ["Rb", "9e", 0.5, 0, 0], ["La", "9d", 0.5, 0, 0.5], ["Pu", "3b", 0, 0, 0.5], ["Se", "6c", 0, 0, 0.2353], ["Se", "18h", 0.1638, 0.8362, 0.5676]], "relaxed_in": "r²SCAN+rVV10", "starting_structure": "a calculated one from the Alexandria database"}, "ground_state": {"method": "r²SCAN+rVV10", "program": "dft", "energy_above_hull_meV_per_atom": 1}, "notes_on_the_results": {"notes": ["By their coarse meshes of k-points, the list's energies can be several meV off.", "The runs in the list of orders had another structure, spin state or filling of the orbitals than the ground state, so their energies don't measure the coupling of its spins.", "The magnetic order is undecided, since the lowest states are too close to rank with confidence. One of them has opposed spins and no net moment, and the values are for another.", "This is the lowest state found from ten collinear starts. The list's distances and energies, per Pu, are from rougher runs with fewer k-points, on one structure close to the final one. With the two compared states relaxed and with the full k-points, the best other state lies 0.1 meV per Pu higher.", "Parallel spins gain 235 meV per Pu on leaving the crystal's symmetry, under which the electrons share a degenerate level's orbitals equally. That comes from filling some of those orbitals rather than others, together with the distortion, and mostly from the filling if the atoms hardly move.", "Spin–orbit coupling, which the search of orders leaves out, splits an f shell's levels by itself, so the real crystal may gain nothing by distorting."]}}